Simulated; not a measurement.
{"formula": "Ca2AcPaSb4", "space_group": "P2/m", "property": "band gap", "method": {"name": "HSE06, without phonons or spin–orbit coupling, but for the values that name the coupling", "program": "dft", "known_error": "In our three tests on gaps that end in an empty f level, HSE06 without spin–orbit coupling lay 0 to 1.1 eV above the measured optical gap."}, "notes": ["The change that spin–orbit coupling makes to the gap is from HSE06 made self-consistent with it.", "Coordinates of k are in the reciprocal axes of the conventional cell.", "The remaining notes are on the crystal's structure and ground state.", "Few compounds of Pa have been made, so a missing competing phase is likelier than usual.", "The ground state's two gaps alone don't show whether spin–orbit coupling has inverted the bands."], "caution": "Some of these results are doubtful; see the notes after them.", "structure": {"cell": {"a": 7.761, "b": 4.581, "c": 7.943, "beta": 109.72}, "sites": [["Ca", "1a", 0, 0, 0], ["Ca", "1f", 0, 0.5, 0.5], ["Ac", "1e", 0.5, 0.5, 0], ["Pa", "1g", 0.5, 0, 0.5], ["Sb", "2m", 0.2515, 0, 0.7283], ["Sb", "2n", 0.2614, 0.5, 0.2721]], "relaxed_in": "r²SCAN+rVV10", "starting_structure": "a calculated one from the Alexandria database"}, "values": {"band_gap_eV": 0.46, "gap_type": "indirect", "valence_top_at": "zone-boundary point k = (0.5, 0, −0.5)", "conduction_bottom_at": "Γ", "least_direct_gap_eV": 0.54, "least_direct_gap_at": "Γ", "band_gap_with_spin_orbit_eV": 0.32, "gap_type_with_spin_orbit": "direct, or nearly so", "least_direct_gap_with_spin_orbit_eV": 0.32}, "ground_state": {"method": "r²SCAN+rVV10", "program": "dft", "energy_above_hull_meV_per_atom": 48, "band_gap_eV": 0.38, "band_gap_with_spin_orbit_eV": 0.28, "magnetic_order": "none"}, "notes_on_the_results": {"notes": ["In so narrow a gap the coupling may have inverted the bands, which this calculation doesn't check."]}, "run_times": {"this_property": ["HSE06 single point with band energies, 3 runs (8 atoms): from 2.2 min (16 k-points, bands at 3 k-points) to 8.9 min (45 k-points, bands at 10 k-points) on 16 vCPUs (Intel Xeon), summing to 18 min.", "HSE06+SOC single point with band energies, 3 runs (8 atoms, 45 k-points): from 60 min (bands at 2 k-points) to 70 min (bands at 7 k-points) on 32 vCPUs (Intel Xeon), summing to 3.3 h.", "Together these used 110 vCPU-hours."]}}